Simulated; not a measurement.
{"formula": "NaMoO(PO4)", "space_group": "C2/c", "property": "refractive index and optical absorption", "method": {"name": "r²SCAN+U by independent particles, moved to HSE06's gap, without excitons, local fields, phonons or spin–orbit coupling", "program": "dft", "known_error": "We have no test on magnets, and in our tests on 54 other crystals with direct gaps over 1.2 eV, it missed the refractive index measured below the gap by 3% on average."}, "notes": ["In a magnet one shift for all transitions is crude, and those within an ion's own shell, which colour many such crystals, are missing.", "The onsets share the error of HSE06's gap. In our one test on a magnet of a 4d or 5d metal HSE06's gap was about 2 eV wider than the measured one, and in 44 magnetic insulators of 3d metals it missed by 0.7 eV on average.", "The remaining notes are on the crystal's structure and ground state.", "The gap in r²SCAN+U may be too narrow, but a U on Mo or W can also open a gap in a crystal that is really a metal.", "r²SCAN+U can choose the wrong magnetic order, or give one to a crystal that really has none."], "caution": "Some of these results are doubtful; see the notes after them.", "values": {"refractive_index_at_long_wavelengths": 2.91, "electronic_permittivity": 10.8, "refractive_index_at_589_nm": 1.32, "refractive_index_at_589_nm_by_polarisation": {"along c": 0.26, "perpendicular to the bc plane": 1.85, "along b": 1.86}, "birefringence_at_long_wavelengths": 3.274, "birefringence_at_589_nm": 1.604, "abbe_number": null, "onset_of_direct_absorption_at_1_per_μm_eV": 0.84, "onset_above_band_gap_eV": 0.01, "onset_of_direct_absorption_at_10_per_μm_eV": 0.84, "direct_absorption_at_589_nm_per_μm": 12, "efficiency_of_an_ideal_solar_cell_0.5_μm_thick_by_direct_absorption_percent": 25.2}, "structure": {"cell": {"a": 6.71, "b": 8.644, "c": 7.256, "beta": 114.96}, "sites": [["Na", "4e", 0, 0.3313, 0.25], ["Mo", "4a", 0, 0, 0], ["P", "4e", 0, 0.6796, 0.25], ["O", "4e", 0, 0.0668, 0.25], ["O", "8f", 0.1021, 0.2201, 0.6357], ["O", "8f", 0.1754, 0.428, 0.9023]], "relaxed_in": "r²SCAN+U (U = 2.7 eV on Mo)", "starting_structure": "a calculated one from the Alexandria database"}, "ground_state": {"method": "r²SCAN+U", "program": "dft", "energy_above_hull_meV_per_atom": 0, "magnetic_order": "antiferromagnetic"}, "notes_on_the_results": {"notes": ["Every transition is moved up by 0.15 eV, which makes the least direct gap 0.84 eV, as in HSE06. That is also its band gap, to within 0.02 eV.", "The transition across r²SCAN+U's least direct gap is allowed: its Kane energy 2|p|²/m is 1.73 eV, as a mean over polarisations. Several states lie at each end, and the Kane energy is summed over those at one end.", "Some polarisation reaches 1 per μm at 0.84 eV, but from 2.95 to 3.44 eV none does, and only at 3.64 eV do they all. The first polarisation lies along c and the last along b, 90° apart. In between, the strongest absorption falls back to 0.45 per μm, at 3.10 eV.", "Up to 8 eV, the mean ε₂, smoothed by 0.1 eV, has peaks of 30 at 0.9 eV, 1.1 at 4.6 eV, 2.7 at 5.9 eV and 2.6 at 7.5 eV.", "Light of 589 nm lies above the direct gap, so the index there is the real part of a complex one, which we haven't tested and which can change fast with the wavelength. The mean index rises by 0.0167 from 656 to 486 nm, for an Abbe number of 19.2, which doesn't count, since the crystal absorbs at or near those wavelengths.", "The mean indices, the absorption, its onsets and the efficiency are from n and k averaged over the three principal polarisations, whose permittivities are the eigenvalues of the complex tensor. The electronic permittivity is the mean of those eigenvalues in the static limit, and so needn't be the mean index squared. At 589 nm the three polarisations have indices of 0.26, 1.85 and 1.86, and coefficients 4πk/λ of 35, 0.36 and 0.39 per μm. The onsets that are given for single polarisations are for linear ones, which needn't be these. Where the polarisations differ much, a real film or powder can be far from their mean, depending on its grains' size and orientation. For the first polarisation, ε₁ is negative, and a flat face would reflect 76% of the light, so the coefficient says how fast light dies away inside the crystal, and not how much of a beam is absorbed. Strong transitions at lower photon energies push at least one polarisation's ε₁ near or below zero there. Local fields and those transitions' lifetimes would move and weaken that resonance, so the values at this wavelength are only rough.", "Sunlight (AM1.5G) offers 52.8 mA/cm² above the band gap of 0.83 eV, of which a film 500 nm thick on a mirror, with no reflection at its front, absorbs 50.2. With only the radiative loss of a perfect absorber with that gap, a film's efficiency would be 25.2%.", "HSE06 can hold up moments and open a false gap in a compound of a 4d or 5d metal that is really a metal, as many ruthenates and molybdates are."]}, "run_times": {"this_property": ["HSE06 single point with band energies, 2 runs (32 atoms, 3×3×3 k-mesh, bands at 10 k-points, spin-polarised): 96 s to 1.9 min each on 16 vCPUs (Intel Xeon).", "PBEsol+U single point, 2 runs (32 atoms, 8 k-points, spin-polarised): 9 to 16 s each on 4 vCPUs (Intel Xeon).", "PBEsol+U search for the lowest filling of the orbitals (32 atoms, 8 k-points, spin-polarised, light settings): 3.2 min on 4 vCPUs (Intel Xeon).", "r²SCAN+U single point with independent-particle optics (32 atoms, 120 k-points, 60-point k-mesh for the optics, 223 bands, k·p interpolation between the k-points, spin-polarised): 2.6 min on 16 vCPUs (Intel Xeon).", "r²SCAN+U single point with independent-particle optics (32 atoms, 120 k-points, 1 k-point for the optics, 60 empty bands, spin-polarised): 54 s on 16 vCPUs (Intel Xeon).", "Together these used 2.1 vCPU-hours."]}}